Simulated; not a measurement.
{"formula": "La2RhAl", "space_group": "Amm2", "property": "optical response and colour of a metal", "method": {"name": "r²SCAN", "program": "dft", "known_error": "In our tests on 21 metals, its reflectance near 633 nm missed the measured one by 4 percentage points in the median, but by 19 to 28 in copper, TiN and AuAl₂, and in an earlier test by 38 in VN."}, "notes": ["The spectrum is that of independent particles, without local fields or spin–orbit coupling. The free electrons' damping isn't calculated, but taken as 0.1 eV. The transitions between bands are smeared by 0.1 eV, and their lifetimes, which would smooth peaks and dips, are left out.", "A reflectance is a flat surface's at normal incidence, and the colour is that of its mirror reflection in daylight. They and ε are means over polarisations. The film is free-standing and has that mean ε, and the sunlight is AM1.5G. The sphere is far smaller than the wavelength, and a value for a range is a mean over photon energy. The dip is the lowest clear local minimum from 390 to 750 nm, and its place is only rough.", "r²SCAN misplaces the f levels of La, so the transitions from or to them are unreliable.", "The lowest plasmon is taken as the first energy at which ε₁ rises through zero with an ε₂ under 2, or under 5 if that zero is sharp. The strongest peak of energy loss can lie far higher. Over 8 eV ε₁ often grazes zero, so the plasmon can be many eV wide, and another zero could have counted. Its energy hasn't been tested against measurement."], "structure": {"cell": {"a": 3.974, "b": 4.861, "c": 10.838}, "sites": [["La", "2a", 0, 0, 0], ["La", "2b", 0.5, 0, 0.2979], ["Rh", "2a", 0, 0, 0.751], ["Al", "2b", 0.5, 0, 0.6035]], "relaxed_in": "r²SCAN", "starting_structure": "a calculated one from the Alexandria database"}, "values": {"unscreened_plasma_energy_of_free_electrons_eV": 3.22, "least_unscreened_plasma_energy_over_polarisations_eV": 2.99, "polarisation_of_plasmon_and_onset": "along a", "lowest_plasmon_eV": 11.2, "interband_onset_eV": null, "reflectance_percent": {"450 nm": 53, "550 nm": 62, "633 nm": 63, "650 nm": 63}, "permittivity_at_633_nm": {"ε1": -9.2, "ε2": 22}, "dip_in_reflectance": {"wavelength_nm": 400, "reflectance_percent": 49}, "interband_ε2": {"0.5 eV": 86, "0.75 eV": 70, "1 eV": 44, "1.25 eV": 39, "1.5 eV": 28, "2 eV": 21, "3 eV": 10, "5 eV": 6.7}, "plasmonic_quality_−ε1/ε2_at_633_nm": 0.41, "colour_CIELAB": {"L*": 83, "a*": -1, "b*": 7, "C*": 7}, "sunlight_absorbed_by_an_opaque_piece_percent": 36, "daylight_through_a_10_nm_film_percent": 25, "width_of_hyperbolic_range_eV": 0.0, "absorption_of_a_small_sphere_in_water_um2_per_um3": {"400 to 700 nm": 19, "700 to 1350 nm": 4.4}, "mean_interband_ε2_from_800_to_2500_nm": 51}, "ground_state": {"method": "r²SCAN", "program": "dft", "energy_above_hull_meV_per_atom": 84, "magnetic_order": "none"}, "notes_on_the_results": {"notes": ["The free electrons' plasma energy is 3.22 eV (3.4 along a, 3.3 along b and 3.0 along c). The plasmon is given for light polarised along a, where the crystal conducts best. That polarisation's ε₁ first rises through zero at 0.30 eV, but with an ε₂ of 118 that is too damped to count as a plasmon. The lowest zero that is sharp, or has little loss, is the plasmon at 11.20 eV.", "For light polarised along a, the ε₂ of the transitions between bands is already over 1 at 0.3 eV, the lowest energy that is looked at, so no onset is given. A clear window, in which it stays under 1 just above the plasmon, is looked for only where the plasmon lies under 5 eV.", "At 633 nm, by axis, ε is −9.4 + 23i along a, −5.0 + 16i along b and −13 + 27i along c. Depending on the polarisation, it reflects 65% along a, 57% along b and 68% along c, a contrast of 11 points.", "The absorption of a small sphere of it in water has no strong, clear peak between 0.5 and 5 eV, but rises to 80 μm² per μm³ by 5 eV. The sphere's plasmon needs ε₁ near −3.5 and a small ε₂.", "From 0.31 eV to 0.83 eV, ε₁ is negative for one polarisation and positive for another, and that is the widest of several such stretches. But to count as hyperbolic it has to be larger in size than ε₂ in both, and no such range is 0.05 eV wide. Within that stretch it comes nearest at 0.36 eV, where ε is 20 + 116i along a, −17 + 99i along b and 2.2 + 109i along c."]}, "run_times": {"this_property": ["r²SCAN single point with independent-particle optics (4 atoms, 576 k-points, 288-point k-mesh for the optics, 82 bands, k·p interpolation between the k-points): 1.7 min on 4 vCPUs (Intel Xeon)."]}}